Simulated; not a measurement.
{"formula": "BaCaZnP2", "space_group": "Cmc2_1", "property": "doping limits", "method": {"name": "r²SCAN+rVV10 supercells of the charged native defects, at one k-point, corrected for their size, and set against HSE06's band edges", "program": "VASP 6.6.1, with our DFT code for the band edges and the permittivity, and pydefect 0.10.1 for the correction", "known_error": "Where two crystals' limits differed by 0.75 eV or more, the one with the lower value had reached the higher measured carrier density in 26 of 26 p-type pairs, mostly against three oxides, and 36 of 47 n-type ones, and in wide gaps the limits can be too hopeful by 0.7 eV or more."}, "notes": ["A limit is the Fermi level at which the first of these native defects costs nothing, and says nothing of whether a dopant dissolves or is shallow."], "caution": "The crystal's structure or ground state is in some doubt; see the notes after the results.", "values": {"host_band_gap_eV": 1.19, "p_type_limit_above_valence_band_eV": -0.31, "n_type_limit_below_conduction_band_eV": -0.37, "growth_for_these_limits": "the best for each doping"}, "structure": {"cell": {"a": 4.205, "b": 16.826, "c": 6.932}, "sites": [["Ba", "4a", 0, 0.2021, 0], ["Ca", "4a", 0, 0.0251, 0.2988], ["Zn", "4a", 0, 0.4114, 0.1404], ["P", "4a", 0, 0.1563, 0.5543], ["P", "4a", 0, 0.446, 0.5078]], "relaxed_in": "r²SCAN+rVV10", "starting_structure": "a calculated one from the Open Quantum Materials Database"}, "ground_state": {"method": "r²SCAN+rVV10", "program": "our DFT code", "energy_above_hull_meV_per_atom": 0, "magnetic_order": "none"}, "notes_on_the_results": {"notes": ["The limits are from vacancies of Ba, Ca, Zn and P; interstitial Ba, Ca, Zn and P; the antisites P on Ba, P on Ca, P on Zn, Ba on P, Ca on P and Zn on P. Net charges are in brackets, with any spin. With its electrons paired, each is taken at its usual charges, or, if it has none, at growing charges of both signs, up to one that is too great for it, and beyond 4 only as far as its ions' full charges lead. Unpaired electrons are tried where one of those states has a level for them. A listed state needn't be the defect's stable one anywhere in the gap, and at a high charge may include carriers that the host traps beside it. The supercell has 50 atoms, and its images lie 10.9 Å apart. There, at one mean-value k-point, away from Γ, VASP relaxed 152 defect structures with PBEsol, and then, with r²SCAN+rVV10, each defect's best at each charge that it held. A relaxation stops, often at its first step in the second functional, once it is predicted to gain under 4 meV more in the first or 8 meV in the second, and that gain is counted. One that runs out of steps may have up to 50 meV left. The size correction (after Kumagai and Oba) uses a static permittivity of 15.6 to 18.4 by axis.", "Aligned by the mean electrostatic potential, HSE06's valence-band top lies 0.23 eV below r²SCAN+rVV10's, and its conduction-band bottom 0.15 eV above r²SCAN+rVV10's, whose gap is 0.82 eV with the supercell's settings. The chemical potentials are bounded by the crystal's competing phases, calculated in our DFT code with r²SCAN+rVV10 at 0 K. Any lower form of its own formula is ignored.", "p-type limit: −0.31 eV, counted from the valence-band top into the gap, and so inside the band. Only with the Fermi level there would P on Zn (3+) and interstitial Zn (2+) cost nothing. This is in the growth that favours p-type doping most, with chemical potentials, counted from the elements at 0 K, of −1.66 eV for Ba, −1.75 eV for Ca, −0.77 eV for Zn and −0.83 eV for P, in equilibrium with solid Ba₅P₄ from the Materials Project and solid Ca₅P₄ (structure by analogy). The limit depends on how stable solid Ca₅P₄ really is, for which only a predicted structure was used.", "In that growth, with the Fermi level at the valence-band top, the formation energies, in the order in which the donors would pin it, are 0.92 eV for P on Zn (3+), 0.61 eV for interstitial Zn (2+), 1.01 eV for the P vacancy (2+, spin 1/2), 1.54 eV for the P vacancy (3+), 1.06 eV for interstitial Ca (2+), 1.78 eV for interstitial P (3+), 1.39 eV for P on Zn (2+, spin 1/2), 2.23 eV for Zn on P (3+), 1.63 eV for interstitial P (2+, spin 1/2), 4.14 eV for Ba on P (5+), 4.16 eV for Ca on P (5+), 3.40 eV for Ca on P (4+, spin 1/2), 3.75 eV for Ba on P (4+, spin 1/2), 3.33 eV for Ca on P (3+), 2.29 eV for interstitial Ba (2+), 2.34 eV for Zn on P (2+, spin 1/2), 3.70 eV for Ba on P (3+), 1.39 eV for interstitial Zn (+, spin 1/2), 1.47 eV for the P vacancy (+), 1.72 eV for interstitial P (+), 1.90 eV for P on Zn (+), 4.00 eV for Ca on P (2+, spin 1/2), 4.25 eV for Ba on P (2+, spin 1/2), 2.34 eV for P on Ca (+), 2.67 eV for P on Ba (+), 2.79 eV for Zn on P (+), 4.84 eV for Ca on P (+, spin 1) and 4.99 eV for Ba on P (+). Where a defect costs more at a greater charge, by these energies it never takes that charge with the Fermi level in the gap. P on Zn (3+) has 4 P at 2.23 to 2.27 Å, where Zn had 4 P at 2.46 to 2.61 Å.", "n-type limit: −0.37 eV, counted from the conduction-band bottom into the gap, and so inside the band. Only with the Fermi level there would the Zn vacancy (2−) cost nothing. This is in the growth that favours n-type doping most, with chemical potentials, counted from the elements at 0 K, of −1.72 eV for Ba, −1.68 eV for Ca, −0.10 eV for Zn and −1.17 eV for P, in equilibrium with solid Ca₂ZnP₂ (structure by analogy), solid BaZn₁₃ from the Materials Project and solid BaZn₂P₂ (structure by analogy). The limit depends on how stable solid Ca₂ZnP₂ and solid BaZn₂P₂ really are, for which only a predicted structure was used.", "In that growth, with the Fermi level at the conduction-band bottom, the formation energies, in the order in which the acceptors would pin it, are 0.74 eV for the Zn vacancy (2−), 0.90 eV for the Ba vacancy (2−), 1.08 eV for the Ca vacancy (2−), 3.03 eV for P on Ba (3−), 3.22 eV for P on Ca (3−), 3.52 eV for Zn on P (3−), 2.48 eV for Zn on P (2−, spin 1/2), 3.10 eV for P on Ba (2−, spin 1/2), 1.57 eV for interstitial P (−), 3.67 eV for P on Ca (2−, spin 1/2), 2.16 eV for Zn on P (−, spin 1), 2.47 eV for the P vacancy (−), 8.09 eV for Ba on P (3−), 2.72 eV for P on Ba (−), 3.50 eV for P on Ca (−), 7.02 eV for Ba on P (2−, spin 1/2), 6.32 eV for Ca on P (−, spin 1) and 6.48 eV for Ba on P (−). Where a defect costs more at a greater charge, by these energies it never takes that charge with the Fermi level in the gap. Around the Zn vacancy (2−), its 4 nearest P (at first 2.46 to 2.61 Å away) move about 0.2 Å outwards.", "P on Ba (3+), P on Ba (2+), P on Ca (3+), P on Ca (2+), Zn on P (5+) and Zn on P (4+) are left out, since each doesn't hold that charge here, and takes electrons from the valence band or from distant atoms. The P vacancy (3−), the P vacancy (2−), interstitial P (3−), interstitial P (2−), P on Ba (5−), P on Ba (4−), P on Ca (5−), P on Ca (4−), Ca on P (3−) and Ca on P (2−) are left out, since each doesn't hold that charge here, and gives electrons to the conduction band or to distant atoms. Whether a defect holds a charge was tested only in PBEsol or r²SCAN, so a state that is left out might be held with the Fermi level between r²SCAN's band edge and HSE06's. Both limits lie beyond r²SCAN's own band edges, so such a state could pin the Fermi level sooner. A hole or an electron in a wide orbital that is made of a band's own states is taken to move with that band's edge from r²SCAN to HSE06. The formation energies above include that change, which is 0.45 eV for the P vacancy (3+), 0.23 eV for P on Ca (2−, spin 1/2), 0.30 eV for Ba on P (−), 0.59 eV for Ba on P (3−), 0.30 eV for Ba on P (2−, spin 1/2) and 0.30 eV for Zn on P (3−).", "The remaining notes are on the crystal's structure and ground state.", "At its size, the gap in r²SCAN+rVV10 is typically 20 to 40% too narrow, by our tests, and can be under half the real one."]}, "run_times": {"this_property": ["Our DFT code, r²SCAN single point, 2 runs (10 atoms): 11 s (48 k-points) and 21 s (162 k-points) on 4 vCPUs (AMD EPYC).", "Our DFT code, r²SCAN single point with band energies (10 atoms, 135 k-points, bands at 99 k-points): 15 s on 16 vCPUs (AMD EPYC).", "Our DFT code, r²SCAN single point with band energies (10 atoms, 135 k-points, bands at 8 k-points): 18 s on 4 vCPUs (AMD EPYC).", "Our DFT code, HSE06 single point (10 atoms, 80 k-points): 99 s on 16 vCPUs (AMD EPYC).", "Our DFT code, r²SCAN single point with band energies (10 atoms, 135 k-points, bands at 4 k-points): 17 s on 4 vCPUs (AMD EPYC).", "Our DFT code, r²SCAN DFPT Γ-point phonons, permittivity and Born charges with their ground state (10 atoms, 135 k-points, further k-points of its own for the field's response): 72 s on 16 vCPUs (AMD EPYC).", "pydefect, finite-size charge corrections, 204 runs: 1 to 4 s each on 4 vCPUs, summing to 6.7 min.", "Its runs, timed or not, include those on the perfect crystal, and any on an element, but not those behind its hull of competing phases."]}}